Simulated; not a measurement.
{"formula": "YScOsO6", "space_group": "P-31c", "property": "magnetic ordering temperature, exchange couplings and magnons", "method": {"name": "r²SCAN linear response, with a classical Monte Carlo", "program": "The DFT code and UppASD 6.0.2"}, "notes": ["These values belong to the calculated collinear order, which may well not be the real one, and another order would have others.", "The spins are turned slightly, with all the electrons free to relax, and the energy is mapped on E = −Σ J e·e over pairs of unit vectors, so a positive J favours parallel spins.", "The Curie–Weiss temperature is much rougher than an ordering temperature, and can have the wrong sign where couplings compete.", "A coupling's neighbours are the number of such pairs that an atom of its first site has, on average.", "The values leave out spin–orbit coupling.", "The remaining notes are on the crystal's structure and ground state.", "Without a U, r²SCAN can turn an insulating oxide or halide with moments into a metal.", "The magnetic orders were compared without spin–orbit coupling, which is strong on Os, and can change which is lowest.", "r²SCAN can give a metal moments that are too large, or that the real one lacks, and can choose the wrong order."], "caution": "Some of these results are doubtful; see the notes after them.", "structure": {"cell": {"a": 5.239, "c": 9.605}, "sites": [["Y", "2b", 0, 0, 0], ["Sc", "2c", "1/3", "2/3", 0.25], ["Os", "2d", "2/3", "1/3", 0.25], ["O", "12i", 0.0255, 0.3676, 0.638]], "relaxed_in": "r²SCAN", "starting_structure": "a calculated one from the Alexandria database"}, "values": {"curie_temperature_K": 185, "mean_field_temperature_K": 243, "curie_weiss_temperature_K": 243, "model_keeps_the_order": true, "magnon_bandwidth_meV": 84, "spin_wave_stiffness_meV_Å2": 243, "exchange_stiffness_pJ_per_m": 1.7, "mean_spins_with_what_they_induce_μB": {"Os": 2.0}, "chief_couplings": [{"pair": "Os–Os", "distance_Å": 5.24, "neighbours": 6, "J_meV": 5.54}, {"pair": "Os–Os", "distance_Å": 5.68, "neighbours": 6, "J_meV": 5.34}, {"pair": "Os–Os", "distance_Å": 7.72, "neighbours": 6, "J_meV": 0.69}, {"pair": "Os–Os", "distance_Å": 9.33, "neighbours": 6, "J_meV": -0.37}, {"pair": "Os–Os", "distance_Å": 9.33, "neighbours": 6, "J_meV": -0.02}]}, "ground_state": {"method": "r²SCAN", "program": "dft", "energy_above_hull_meV_per_atom": 44, "magnetic_order": "ferromagnetic"}, "notes_on_the_results": {"notes": ["An oxide or a halide without a gap is often a false metal, whose couplings can be far from the real crystal's.", "In this calculation it is a metal.", "All of one atom's couplings add up to: Os +62.9 meV. The model fades them out between 12 and 24 Å, and each sum is of the faded ones, though the chief couplings are given whole.", "In the model this order is stable against every small turn, so no spiral, canting or other order lies lower.", "The magnons are from linear spin-wave theory without anisotropy. Their stiffness is the geometric mean of three principal values that run from 220 to 300 meV Å². The higher magnons would be broadened by the electrons' spin flips.", "The response is on a k-mesh of 500 points, with a smearing of 0.1 eV.", "A metal's distant couplings converge slowly. In our test on 142 metals of up to 16 atoms, by the force theorem, a k-mesh 1.5 times as fine, with the couplings faded out by 36 Å, changed the mean-field temperature by a median 1%. It changed those stiffnesses and magnon speeds that we would give as values by a median 3%, and one in ten by over 14%, and it reversed the order's stability against small turns in 9 of the metals.", "The remaining notes are on the crystal's structure and ground state.", "The Os ions lie on a symmetry axis and, by a rough count from the net moment, may have their d level partly filled. Uniform strains that split it led to no clearly lower state, but no run started from a Jahn–Teller distortion that alternates from ion to ion. So r²SCAN could have missed a gap that needs such a distortion, or an order of the orbitals or charges."]}, "run_times": {"this_property": ["r²SCAN single point (18 atoms, 75 k-points, spin-polarised, light settings): 12 s on 4 vCPUs (Intel Xeon).", "r²SCAN single point with exchange couplings (18 atoms, 500 k-points, spin-polarised): 4.0 min on 8 vCPUs (Intel Xeon).", "UppASD, classical Heisenberg Monte Carlo temperature scan with the model's ground state and spin waves (2 spins and 490 couplings per cell, supercells of some thousands of spins): 3.0 min on 2 vCPUs (AMD EPYC).", "Together these used 39 vCPU-minutes."]}}